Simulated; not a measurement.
{"formula": "NaSr2AmTi4O12", "space_group": "P-42m", "property": "magnetic ground state among collinear orders", "method": {"name": "r²SCAN", "program": "dft", "known_error": "On compounds of Ce, Yb and the actinides in our tests, it told rightly whether a magnet has a net moment or is an antiferromagnet in 29 of 41, and gave moments to 30 of 43 that have no magnetic order."}, "notes": ["The moments are spins alone, and a site's is that within a sphere whose radius is about 0.4 of its atom's shortest bond.", "A partly filled 5f shell has several states in r²SCAN, and a calculation can end in one that is up to 0.1 eV per atom above the lowest, with another gap and another ranking of the magnetic orders. In our tests against measurement, r²SCAN bound trivalent americium too weakly, by about 0.8 eV for each Am atom, and tetravalent by 0.4. So it can make americium divalent where it really isn't.", "The moments on americium are the spins alone, without the orbital moment. In trivalent americium, the usual kind, the orbital moment cancels the spin, so americium may really have no moment.", "r²SCAN puts the filled 5f levels of americium too high and the empty ones too low, so the real gap may be much wider than r²SCAN's, as it was by 1.5 to 2 eV in our tests of three dioxides."], "caution": "Some of these results are doubtful; see the notes after them.", "structure": {"cell": {"a": 5.447, "c": 7.842}, "sites": [["Na", "1a", 0, 0, 0], ["Sr", "1b", 0.5, 0.5, 0.5], ["Sr", "1c", 0, 0, 0.5], ["Am", "1d", 0.5, 0.5, 0], ["Ti", "4m", 0, 0.5, 0.2465], ["O", "2e", 0.5, 0, 0], ["O", "2f", 0.5, 0, 0.5], ["O", "4n", 0.216, 0.216, 0.2491], ["O", "4n", 0.2953, 0.2953, 0.759]], "relaxed_in": "r²SCAN", "starting_structure": "a guess, made by putting other elements into another crystal's structure, with its cell estimated from like compounds, by learned potentials and a fit to DFT's volumes"}, "values": {"magnetic_order": "ferromagnetic", "kind_of_order_is_decided_in_this_method": false, "net_moment_μB_per_formula_unit": 6.0, "magnetisation_T": 0.3, "site_moments_μB": {"Am": 5.55}, "list_of_orders": [{"order": "parallel spins", "energy_meV_per_magnetic_atom": 0}, {"order": "spins opposed in none of the Am–Am pairs at 5.45 Å and all at 7.84 Å", "energy_meV_per_magnetic_atom": 0.0}, {"order": "spins opposed in half of the Am–Am pairs at 5.45 Å and none at 7.84 Å", "energy_meV_per_magnetic_atom": 4.5}, {"order": "spins opposed in half of the Am–Am pairs at 5.45 Å and all at 7.84 Å", "energy_meV_per_magnetic_atom": 4.6}, {"order": "spins opposed in all of the Am–Am pairs at 5.45 Å and none at 7.84 Å", "energy_meV_per_magnetic_atom": 8.9}]}, "ground_state": {"method": "r²SCAN", "program": "dft", "energy_above_hull_meV_per_atom": null}, "notes_on_the_results": {"notes": ["By their coarse meshes of k-points, the list's energies can be several meV off.", "The magnetic order is undecided, since the lowest states are too close to rank with confidence. One of them has opposed spins and no net moment, and the values are for another. The pairs that O bridges at over 140° are Am–O–Am at 5.45 Å (180°).", "This is the lowest state found from seven collinear starts. The list's distances and energies, per Am, are from rougher runs with fewer k-points, on the structure relaxed from parallel spins. With the full k-points, and relaxed only where that promised a gain, the best other state lies within 0.1 meV per Am of it. The list leaves out further states, from +4.7 up.", "An order of the f orbitals strains the crystal by up to 0.3% and shifts atoms by up to 0.04 Å, which is averaged out in the structure that is given. Before that averaging, Am has 12 O at 2.45 to 3.00 Å.", "The f electrons can settle in several states here, and a plain start needn't reach the lowest. So after a first relaxation and search of the magnetic orders, the DFT code searched for it, on coarse settings and with no symmetry imposed. The r²SCAN structure and order were then found again, starting from that search's orbitals, which may have less symmetry than the structure that is given. A lower state may still exist, as in a larger cell. The starts and orders that this record tells of are the second search's. Each search of the orbitals was also tried with a negligible U, of 10⁻⁶ eV, which can change where it ends. The crystal isn't compared with competing phases, since their orbitals weren't searched in that way. The ground state wasn't run with spin–orbit coupling, since such a run can't be started from chosen orbitals here."]}}